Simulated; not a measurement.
{"title": "On fluorinated β-Ga₂O₃(010), with 11.6 F per nm², Hhfac hands one hfac to one Ga atom, and leaves with one of the surface's halogen atoms", "sort": "barrier of a ligand exchange", "process": "A model of a step in thermal atomic layer etching. Materials and reagents are varied systematically, so this pair needn't be a known or workable etch.", "equation": "F* + Hhfac → hfac* + HF", "notation": "A star marks what is bound to the surface. Each gas is the one written molecule, though some would condense or form dimers, as those of Al and Ga do strongly. hfac is hexafluoroacetylacetonate.", "surface": "fluorinated β-Ga₂O₃(010), with 11.6 F per nm². The reacting atom is one of the top Ga atoms, chosen for its bonds to F. It starts with 3 F and 2 O as neighbours, of which no F is terminal. Only paths that hand the ligand to that atom were searched.", "series": [{"series": "On fluorides and fluorinated surfaces, Hhfac hands one hfac to a metal atom, and leaves with one of the surface's halogen atoms", "what_changes": "the surface", "here": "fluorinated β-Ga₂O₃(010), with 11.6 F per nm²"}, {"series": "On fluorinated β-Ga₂O₃(010), with 11.6 F per nm², HL hands one L to one Ga atom, and leaves with one of the surface's halogen atoms", "what_changes": "the ligand L", "here": "hfac"}], "method": {"slab": "The slab was cut from the bulk crystal, with 6 planes, of which the lowest 2 are held. Some of the top layer's O were each exchanged for two F, at places that were sought with the learned potential PET-MAD and ranked in r²SCAN+rVV10. Its back has the same ending, which is held too. For this record DFT relaxed all but the 48 held atoms of the slab's 136 (Ga₄₈O₅₆F₃₂), in a periodic cell of 11.59 by 12.21 Å at 104° (1.37 nm²) that is 30 Å high.", "dft": "Plane-wave PAW DFT, with a cutoff of 570 eV (around which the plane waves fade out), the Γ point alone, Gaussian smearing of 0.02 eV and a dipole correction. Each gas is one molecule in a box, at the same cutoff. Structures were converged on r²SCAN+rVV10's own forces, to 0.03 eV/Å unless a doubt says otherwise, by our optimiser, in which a learned potential only chooses the next point. Each energy is then a single point with a search for lower electronic states, magnetic ones included. The values in HSE06-D3(BJ), rev-vdW-DF2, RPBE and ωB97M-V are such single points on r²SCAN+rVV10's structures, and not those methods' own minima or saddles. RPBE has no dispersion term, so can put a state that dispersion binds, as it does a large adsorbed molecule, far too high. The values on a finer k-mesh are single points on the same structures.", "search": "Paths were searched with the potential PET-MAD (PET-MAD-S 1.6, learned from r²SCAN without spin), with D3(BJ) added. From 32 choices of reacting atoms it relaxed 269 poses with the bonds half made, tried to climb from 50 of them to saddles, and drove the bonds from 20 other starts, and found 16 paths, repeats included. The choices were of these sorts: H goes to a terminal F that isn't bonded to that Ga atom; H goes to a bridging F of the same Ga atom; H goes to a bridging F that isn't bonded to that Ga atom. 3 of the lowest paths were then tried in DFT. The record gives one that runs downhill from the gas if there is one, and otherwise the lowest, preferring those without side reactions. Each saddle has a negative curvature in DFT, and was followed down on both sides. A lower path, or another reaction altogether, may exist. Any barrier between the gas and the path's start wasn't searched for in DFT. Where a path's products lie above its saddle, it was ranked mostly by their energy in the potential. The potential also searched for deeper bound states, from about 30 starts in which the ligand had already passed.", "zero_point_terms": "They are harmonic, from the vibrations of 13 atoms at and around the reacting bonds, with all the others held. None is given for a value whose free molecule isn't wholly among those atoms.", "warnings": "The optimiser's points go through the program's interface for dynamics, which can warn of a trajectory's energy whenever the search jumps to an unrelated structure. A real change of electronic state at a given structure shows against its single point, and is then listed as a doubt."}, "known_errors": ["This sort missed our check against the temperatures at which chlorosilanes begin to exchange Cl for F on fluoride powders, which tests only an order. Over 14 cases, the path's highest point over the free reagent in r²SCAN+rVV10 put 16 of 22 like pairs (73%) in the measured order, where the mark was 75% and chance gives 50%. No other reagent or sort of surface was tested. Si(CH₃)₄, which doesn't react, lay above SiCl₄ on 5 of the 5 fluorides that have both values, where the mark was 5 of 6. No single step's measured barrier was found.", "A search with twice the effort and another seed led DFT to a highest saddle or a product over 0.1 eV lower in 8 of 28 repeated cases (by up to 1.19 eV), and to another sort of outcome in 3. On bare oxides alone, it found a lower one in 4 of 7. A finer k-mesh changed 14 cases' energies by 0.003 eV on average (0.4% of their mean size), and by at most 0.01.", "Molecules and crystals passed our check of the changes between like cases, against measured or tabulated enthalpies, which include the vibrations that these energies lack. r²SCAN+rVV10's mean errors, with their shares of the enthalpies' mean size, were 0.17 eV (5%) for 19 sublimations of halides, 0.10 eV (9%) for 13 gaseous dimers and adducts, 0.31 eV (33%) for 9 gas reactions that each exchange two to four F for Cl (half of it from InF₃ alone) and 0.33 eV (35%) for 4 reactions that form gaseous acetylacetonates. In the first two groups its values mostly lie above the enthalpies. On r²SCAN+rVV10's structures the four shares were 4, 8, 50 and 52% in HSE06-D3(BJ); 11, 10, 39 and 46% in rev-vdW-DF2; 43, 42, 41 and 53% in RPBE; 4, 5, 35 and 24% in ωB97M-V.", "Energies are electronic ones, extrapolated to no smearing, with no zero-point, thermal or entropy terms and no spin–orbit coupling. They hold for this slab and coverage, and the slab's size wasn't varied for this case."], "doubts": ["Some of these results are doubtful; see the notes after them."], "reacting_bonds": {"site_and_mechanism": "H goes to a terminal F that isn't bonded to that Ga atom", "bonds_to_form": ["O138–Ga125", "H137–F134"], "bonds_to_break": ["H137–O150"]}, "outcome": "One saddle was found on the path. This path's largest rise is from the adsorbed complex to the products apart. Off this path, a larger rise is the leaving molecule's desorption (with any later settling of the surface), after the exchange, from the most strongly bound state that a separate search found.", "values": [{"quantity": "barrier", "definition": "The energy of the saddle less that of the adsorbed complex. The path itself starts 0.20 eV above the latter, and no barrier between those two was calculated.", "eV": {"r²SCAN+rVV10": 0.68, "HSE06-D3(BJ)": 0.76, "rev-vdW-DF2": 0.74, "RPBE": 0.98, "ωB97M-V": 0.75, "r²SCAN+rVV10 on a finer k-mesh": 0.68}, "agreement": "The slab's 4 methods with dispersion span 0.08 eV, or 12% of r²SCAN+rVV10's value.", "zero_point_term_to_add_eV": {"r²SCAN+rVV10": -0.08}}, {"quantity": "saddle's energy from the gas", "definition": "The energy of the saddle less that of the reactants apart. It's negative where the saddle lies below the gas's level.", "eV": {"r²SCAN+rVV10": -0.82, "HSE06-D3(BJ)": -0.5, "rev-vdW-DF2": -0.37, "RPBE": 0.95, "ωB97M-V": -0.68, "r²SCAN+rVV10 on a finer k-mesh": -0.81}, "agreement": "The slab's 4 methods with dispersion agree on the sign, and span 0.45 eV, or 55% of r²SCAN+rVV10's value. RPBE, without dispersion, has the opposite sign to r²SCAN+rVV10."}, {"quantity": "reverse barrier", "definition": "The energy of the saddle less that of the path's end.", "eV": {"r²SCAN+rVV10": 0.67, "HSE06-D3(BJ)": 0.65, "rev-vdW-DF2": 0.62, "RPBE": 0.48, "ωB97M-V": 0.67, "r²SCAN+rVV10 on a finer k-mesh": 0.67}, "agreement": "The slab's 4 methods with dispersion span 0.05 eV, or 7% of r²SCAN+rVV10's value.", "zero_point_term_to_add_eV": {"r²SCAN+rVV10": -0.01}}, {"quantity": "largest rise", "definition": "Each method's own largest rise from one state to a later one, between the reactants and the products, among the path's states that it calculated. In r²SCAN+rVV10 it's from the adsorbed complex to the products apart.", "eV": {"r²SCAN+rVV10": 0.94, "HSE06-D3(BJ)": 0.79, "rev-vdW-DF2": 0.84, "RPBE": 0.98, "ωB97M-V": 0.86, "r²SCAN+rVV10 on a finer k-mesh": 0.94}, "agreement": "The slab's 4 methods with dispersion span 0.15 eV, or 16% of r²SCAN+rVV10's value.", "zero_point_term_to_add_eV": {"r²SCAN+rVV10": -0.12}}, {"quantity": "adsorption energy", "definition": "The energy of the adsorbed complex less that of the reactants apart. It's negative where the gas binds, before it reacts. Only places near the reacting sites were searched.", "eV": {"r²SCAN+rVV10": -1.5, "HSE06-D3(BJ)": -1.26, "rev-vdW-DF2": -1.11, "RPBE": -0.03, "ωB97M-V": -1.43, "r²SCAN+rVV10 on a finer k-mesh": -1.49}, "agreement": "The slab's 4 methods with dispersion agree on the sign, and span 0.39 eV, or 26% of r²SCAN+rVV10's value."}, {"quantity": "reaction energy", "definition": "The energy of the products apart less that of the reactants apart. It's negative where the step releases energy. The surface after was relaxed from this path's end, and may not be in its lowest form.", "eV": {"r²SCAN+rVV10": -0.56, "HSE06-D3(BJ)": -0.47, "rev-vdW-DF2": -0.28, "RPBE": 0.51, "ωB97M-V": -0.56, "r²SCAN+rVV10 on a finer k-mesh": -0.55}, "agreement": "The slab's 4 methods with dispersion agree on the sign, and span 0.28 eV, or 50% of r²SCAN+rVV10's value. RPBE, without dispersion, has the opposite sign to r²SCAN+rVV10."}, {"quantity": "reaction energy before anything leaves", "definition": "The energy of the path's end less that of the reactants apart.", "eV": {"r²SCAN+rVV10": -1.49, "HSE06-D3(BJ)": -1.15, "rev-vdW-DF2": -1.0, "RPBE": 0.47, "ωB97M-V": -1.35, "r²SCAN+rVV10 on a finer k-mesh": -1.48}, "agreement": "The slab's 4 methods with dispersion agree on the sign, and span 0.49 eV, or 33% of r²SCAN+rVV10's value. RPBE, without dispersion, has the opposite sign to r²SCAN+rVV10."}, {"quantity": "desorption energy of what leaves", "definition": "The energy of the products apart less that of the path's end. It includes the surface's relaxation afterwards, and no barrier to it was searched for.", "eV": {"r²SCAN+rVV10": 0.93, "HSE06-D3(BJ)": 0.67, "rev-vdW-DF2": 0.72, "RPBE": 0.04, "ωB97M-V": 0.79, "r²SCAN+rVV10 on a finer k-mesh": 0.93}, "agreement": "The slab's 4 methods with dispersion agree on the sign, and span 0.26 eV, or 28% of r²SCAN+rVV10's value. RPBE, without dispersion, has the same sign as r²SCAN+rVV10.", "zero_point_term_to_add_eV": {"r²SCAN+rVV10": -0.05}}, {"quantity": "reaction energy once the surface has settled", "definition": "The same equation's energy, with the surface after in the lowest form that a separate search found for the ligand on that atom. It was relaxed by DFT, at a cutoff of 570 eV throughout, and no path to it was calculated. This record's doubts don't cover that form.", "eV": {"r²SCAN+rVV10": -0.73, "rev-vdW-DF2": -0.43, "RPBE": 0.51, "HSE06-D3(BJ)": -0.59, "ωB97M-V": -0.74}, "agreement": "The slab's 4 methods with dispersion agree on the sign, and span 0.31 eV, or 42% of r²SCAN+rVV10's value. RPBE, without dispersion, has the opposite sign to r²SCAN+rVV10."}, {"quantity": "energy of the deepest bound state that a separate search found", "definition": "From the reactants apart. The potential proposed it, and DFT relaxed it. The way into it wasn't calculated. In it the exchange is done, and the molecule that is to leave is still adsorbed.", "eV": {"r²SCAN+rVV10": -2.15, "HSE06-D3(BJ)": -1.93, "rev-vdW-DF2": -1.6, "RPBE": -0.23, "ωB97M-V": -2.0, "r²SCAN+rVV10 on a finer k-mesh": -2.15}, "agreement": "The slab's 4 methods with dispersion agree on the sign, and span 0.55 eV, or 26% of r²SCAN+rVV10's value. RPBE, without dispersion, has the same sign as r²SCAN+rVV10."}, {"quantity": "rise from that state", "definition": "The energy of the leaving gas and the surface that this state leaves (which is lower than the surface after the step), less that state's. It is the leaving molecule's desorption (with any later settling of the surface), after the exchange, from the most strongly bound state that a separate search found. It matters only if the molecule reaches that state. The other values count from the path's own states.", "eV": {"r²SCAN+rVV10": 1.1, "HSE06-D3(BJ)": 1.0, "rev-vdW-DF2": 0.82, "RPBE": 0.4, "ωB97M-V": 0.91, "r²SCAN+rVV10 on a finer k-mesh": 1.09}, "agreement": "The slab's 4 methods with dispersion span 0.28 eV, or 25% of r²SCAN+rVV10's value."}], "notes": ["In the potential, 3 of the 16 paths that were found reached the product with no saddle."], "states": {"about": "All of these are r²SCAN+rVV10's, unless a key names another method. An atom's number is its place in the cell, and a bonded neighbour is any atom within about 1.3 times the sum of the covalent radii, which at a saddle can be a mere contact. Energies count from the surface before the step, with any arriving gas far away. An imaginary wavenumber is from DFT's curvature along a direction that the optimiser's model gave, so its size is a lower limit. Stiff vibrations are the harmonic ones above 1300 cm⁻¹, of the atoms around the reacting bonds alone. A slab's gap and edges are those of the whole thin slab at its k-points, surface states and underside included, so they aren't the material's own. Where a molecule has no bound empty level, its LUMO is a state of its box. The dipole is the whole cell's, and is positive where its positive end is on top.", "in_order": [{"state": "the surface before the step", "is": "a minimum", "bonded_neighbours_Å": {"Ga125": "O102 1.85, O116 1.87, F109 1.93, F131 1.94, F129 1.98", "F134": "Ga118 1.74"}, "bader_charges_e": {"Ga125": 2.11, "F134": -0.72}, "gap_eV": {"r²SCAN+rVV10": 3.34, "HSE06-D3(BJ)": 4.58}, "band_edges_from_the_vacuum_eV": {"r²SCAN+rVV10": {"highest_filled": -8.92, "lowest_empty": -5.59}, "HSE06-D3(BJ)": {"highest_filled": -9.83, "lowest_empty": -5.24}}, "dipole_e_Å": 0.0}, {"state": "the arriving gas", "is": "a molecule of C₅H₂O₂F₆", "lengths_Å": {"H137–O150": 1.01}, "stiff_vibrations_per_cm": [1388, 1543, 1665, 2895], "bonded_neighbours_Å": {"H137": "O150 1.01", "O138": "C139 1.23", "O150": "H137 1.01, C145 1.31"}, "bader_charges_e": {"H137": 0.65, "O138": -1.15, "O150": -1.16}, "homo_lumo_gap_eV": {"r²SCAN+rVV10": 3.76, "HSE06-D3(BJ)": 4.67}}, {"state": "the adsorbed complex", "is": "a minimum off the path, the lowest that was found with the gas whole, which may lie at another site", "energy_eV": -1.5, "lengths_Å": {"H137–O150": 1.0, "O138–Ga125": 1.93, "H137–F135": 1.56}, "stiff_vibrations_per_cm": [1382, 1524, 1644, 3066], "bonded_neighbours_Å": {"Ga125": "O116 1.90, O102 1.92, O138 1.93, F109 1.97, F131 1.98, F129 2.14", "F135": "Ga119 1.79", "H137": "O150 1.00", "O138": "C139 1.24, Ga125 1.93", "O150": "H137 1.00, C145 1.30"}, "bader_charges_e": {"Ga125": 2.13, "F135": -0.73, "H137": 0.67, "O138": -1.21, "O150": -1.18, "sum over the atoms from the gas": 0.07}, "gap_eV": {"r²SCAN+rVV10": 2.94, "HSE06-D3(BJ)": 3.81}, "dipole_e_Å": 0.5}, {"state": "the path's start", "is": "a minimum", "energy_eV": -1.3, "lengths_Å": {"O138–Ga125": 1.96, "H137–F134": 1.56, "H137–O150": 1.01}}, {"state": "the saddle", "is": "a saddle", "energy_eV": -0.82, "lengths_Å": {"O138–Ga125": 1.95, "H137–F134": 1.03, "H137–O150": 1.38}, "angles_deg": {"O150–H137–F134": 142}, "imaginary_wavenumber_per_cm": 107, "stiff_vibrations_per_cm": [1473, 1606, 2286], "bonded_neighbours_Å": {"Ga125": "O102 1.91, O116 1.92, O138 1.95, F109 1.94, F131 2.04, F129 2.09", "F134": "H137 1.03, Ga118 1.99", "H137": "F134 1.03", "O138": "C139 1.27, Ga125 1.95", "O150": "C145 1.27, Ga118 2.27"}, "bader_charges_e": {"Ga125": 2.13, "F134": -0.73, "H137": 0.72, "O138": -1.23, "O150": -1.23}, "gap_eV": {"r²SCAN+rVV10": 3.09, "HSE06-D3(BJ)": 3.96}, "dipole_e_Å": 0.45, "other_bonds_since_the_reactants": "Ga118–O150 formed"}, {"state": "the path's end", "is": "a minimum", "energy_eV": -1.49, "lengths_Å": {"O138–Ga125": 2.11, "H137–F134": 1.15, "H137–O150": 2.81}, "stiff_vibrations_per_cm": [1422, 1552, 1670], "bonded_neighbours_Å": {"Ga125": "O102 1.88, O116 1.89, O138 2.11, F109 1.94, F131 2.00, F129 2.03", "F134": "H137 1.15, Ga118 1.91", "H137": "F134 1.15, O138 1.17", "O138": "H137 1.17, C139 1.31, Ga125 2.11", "O150": "C145 1.24, Ga118 1.99"}, "bader_charges_e": {"Ga125": 2.12, "F134": -0.74, "H137": 0.69, "O138": -1.23, "O150": -1.2}, "gap_eV": {"r²SCAN+rVV10": 3.21, "HSE06-D3(BJ)": 4.38}, "dipole_e_Å": 0.56}, {"state": "the surface after the step", "is": "a minimum", "lengths_Å": {"O138–Ga125": 1.92}, "stiff_vibrations_per_cm": [1473, 1634], "bonded_neighbours_Å": {"Ga125": "O102 1.90, O116 1.92, O138 1.92, F109 1.96, F131 2.02, F129 2.09", "O138": "C139 1.27, Ga125 1.92", "O150": "C145 1.26, Ga118 1.87"}, "bader_charges_e": {"Ga125": 2.13, "O138": -1.23, "O150": -1.23}, "gap_eV": {"r²SCAN+rVV10": 3.01, "HSE06-D3(BJ)": 3.89}, "band_edges_from_the_vacuum_eV": {"r²SCAN+rVV10": {"highest_filled": -8.06, "lowest_empty": -5.05}, "HSE06-D3(BJ)": {"highest_filled": -8.6, "lowest_empty": -4.71}}, "dipole_e_Å": 0.37, "other_bonds_since_the_reactants": "Ga118–O150 formed"}, {"state": "the leaving gas", "is": "a molecule of HF", "lengths_Å": {"H137–F134": 0.92}, "stiff_vibrations_per_cm": [4093], "bonded_neighbours_Å": {"F134": "H137 0.92", "H137": "F134 0.92"}, "bader_charges_e": {"F134": -0.72, "H137": 0.72}, "homo_lumo_gap_eV": {"r²SCAN+rVV10": 9.74, "HSE06-D3(BJ)": 10.74}}]}, "structures": {"about": "Positions in Å of the reacting groups and the atoms that hold them, with the vacuum along +z. The minima and saddles are r²SCAN+rVV10's. The slab is periodic in its plane, so two bonded atoms may be printed a cell apart."}, "notes_on_the_results": {"doubts": ["Another proposed path, which might be lower, came to nothing in DFT. The path has a hump, at which no saddle was found.", "This path leaves the surface 0.17 eV above its lowest form, so its reaction energy, and any rise to its products, overstate what the exchange has to cost."]}, "run_times": ["search for a molecule's low forms with the learned potential OrbMol-v2, 2 runs (2 to 15 atoms): 16 to 82 s each on 8 vCPUs (AMD EPYC).", "search for the step's paths with the learned potential PET-MAD and D3(BJ) (151 atoms): 10,418 s on 16 vCPUs (AMD EPYC).", "r²SCAN+rVV10 relaxation, with the learned potential PET-MAD choosing the steps, 12 runs (136 to 151 atoms): 47 to 247 s each on 16 vCPUs (AMD EPYC, Intel Xeon).", "r²SCAN+rVV10 single point, with a search for lower electronic states, 19 runs (136 to 151 atoms): 73 to 840 s each on 16 vCPUs (AMD EPYC, Intel Xeon).", "r²SCAN+rVV10 relaxation of a molecule in the DFT code, with the learned potential PET-MAD choosing the steps, 3 runs (2 to 15 atoms): 15 to 44 s each on 8 vCPUs (AMD EPYC).", "r²SCAN+rVV10 single point of a molecule in the DFT code, with a search for lower electronic states, 7 runs (2 to 15 atoms): 14 to 55 s each on 8 vCPUs (AMD EPYC).", "r²SCAN+rVV10 search for saddles and their ends in the DFT code, with the learned potential PET-MAD choosing the steps (151 atoms): 5,582 s on 16 vCPUs (AMD EPYC).", "rev-vdW-DF2 single point of a molecule in the DFT code, with a search for lower electronic states, 3 runs (2 to 15 atoms): 14 to 22 s each on 8 vCPUs (AMD EPYC).", "RPBE single point of a molecule in the DFT code, with a search for lower electronic states, 3 runs (2 to 15 atoms): 8 to 12 s each on 8 vCPUs (AMD EPYC).", "HSE06-D3(BJ) single point of a molecule in the DFT code, with a search for lower electronic states, 2 runs (15 atoms): 17 to 19 s each on one H200.", "ωB97M-V single point of a molecule in the DFT code, with a search for lower electronic states, 2 runs (15 atoms): 18 to 22 s each on one H200.", "HSE06-D3(BJ) single point of a molecule in the DFT code, with a search for lower electronic states, 2 runs (2 atoms): 13 to 19 s each on 8 vCPUs (AMD EPYC).", "ωB97M-V single point of a molecule in the DFT code, with a search for lower electronic states, 2 runs (2 atoms): 36 to 66 s each on 8 vCPUs (AMD EPYC).", "rev-vdW-DF2 single point, with a search for lower electronic states, 4 runs (136 to 151 atoms): 44 to 163 s each on 16 vCPUs (AMD EPYC, Intel Xeon).", "RPBE single point, with a search for lower electronic states, 4 runs (136 to 151 atoms): 32 to 107 s each on 16 vCPUs (AMD EPYC, Intel Xeon).", "HSE06-D3(BJ) single point, with a search for lower electronic states (136 atoms): 14 s on one H200.", "ωB97M-V single point, with a search for lower electronic states (136 atoms): 46 s on one H200.", "rev-vdW-DF2 single points on 4 structures in the DFT code, with a search for lower electronic states (151 atoms): 414 s on 16 vCPUs (AMD EPYC).", "RPBE single points on 4 structures in the DFT code, with a search for lower electronic states (151 atoms): 305 s on 16 vCPUs (AMD EPYC).", "HSE06-D3(BJ) single points on 4 structures in the DFT code, with a search for lower electronic states (151 atoms): 87 s on one H200.", "ωB97M-V single points on 4 structures in the DFT code, with a search for lower electronic states (151 atoms): 155 s on one H200.", "r²SCAN+rVV10 single points on 4 structures in the DFT code, with a search for lower electronic states (151 atoms): 1,484 s on 16 vCPUs (AMD EPYC).", "r²SCAN+rVV10 force constants by finite differences in the DFT code, 5 runs (136 to 151 atoms): 717 to 1,454 s each on 16 vCPUs (AMD EPYC).", "r²SCAN+rVV10 force constants by finite differences in the DFT code, 2 runs (2 to 15 atoms): 41 to 146 s each on 8 vCPUs (AMD EPYC).", "search for bound states with the learned potential PET-MAD and D3(BJ) (151 atoms): 387 s on 16 vCPUs (Intel Xeon).", "HSE06-D3(BJ) single point, with a search for lower electronic states, 2 runs (149 to 151 atoms): 21 s each on one H100.", "ωB97M-V single point, with a search for lower electronic states, 2 runs (149 to 151 atoms): 43 to 49 s each on one H100.", "search for low forms with the learned potential PET-MAD and D3(BJ) (149 atoms): 1,582 s on 16 vCPUs (AMD EPYC).", "HSE06-D3(BJ) single point, with a search for lower electronic states (149 atoms): 495 s on 16 vCPUs (AMD EPYC).", "ωB97M-V single point, with a search for lower electronic states (149 atoms): 1,481 s on 16 vCPUs (AMD EPYC).", "r²SCAN+rVV10 relaxation of a molecule in the DFT code, with the learned potential OrbMol-v2 choosing the steps, 2 runs (2 to 15 atoms): 12 to 27 s each on 16 vCPUs (AMD EPYC).", "r²SCAN+rVV10 single point of a molecule in the DFT code, with a search for lower electronic states, 2 runs (15 atoms): 26 to 29 s each on 16 vCPUs (AMD EPYC).", "rev-vdW-DF2 single point of a molecule in the DFT code, with a search for lower electronic states (15 atoms): 20 s on 16 vCPUs (AMD EPYC).", "RPBE single point of a molecule in the DFT code, with a search for lower electronic states (15 atoms): 13 s on 16 vCPUs (AMD EPYC)."]}